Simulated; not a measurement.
{"formula": "Y2Zr2O7", "space_group": "P2_1", "property": "relaxed structure and formation energy", "method": {"name": "r²SCAN", "program": "dft", "known_error": "On oxides and halides in our tests, it missed measured formation enthalpies by 0.07 eV per atom and volumes by 1% on average. Its competing phases and elements may have used any of our builds. Put on one zero, their energies agreed within 0.13 meV per atom in nine of ten, but about one magnetic run in fifty ended in another state."}, "notes": ["A learned potential took the relaxation's first steps, and DFT finished it. No distortion of lower symmetry was looked for, except any that an order of spins or orbitals brings, so the crystal may be unstable against one.", "The hull is built from a list of measured and predicted phases of these elements, in the same method. Most of those were relaxed by a learned potential and then loosely by DFT, which in a few left the potential's cell as it was.", "In our tests the cohesive energies of 22 transition metals missed by 0.4 eV per atom on average, and a compound carries its elements' errors in proportion.", "A label such as Y1 counts that element's sites, in the structure's order.", "The formation energy is relative to hcp Y (ferromagnetic in r²SCAN, unlike the real metal; the moments lower that metal by about 40 meV per Y atom), ω-Zr (lower in r²SCAN than its usual form) and O₂ molecules.", "The relaxed crystal is itself among the listed phases, one from the Materials Project.", "The gap in r²SCAN is typically 20 to 30% too narrow, by our tests."], "values": {"formation_energy_eV_per_atom": -3.763, "energy_above_hull_meV_per_atom": 71, "cohesive_energy_eV_per_atom": 7.35, "band_gap_eV": 4.75, "gap_is_direct": false, "least_direct_gap_eV": 4.8, "density_g_per_cm3": 5.41, "volume_Å3_per_atom": 13.17, "magnetic_order": "none", "dimensions_of_bonding": 3, "is_polar": true, "nearest_neighbours_Å": {"Zr–O": 1.97, "Y–O": 2.21}, "neighbours": {"Y1": "7 O at 2.21 to 2.66 Å", "Y2": "8 O (6 at 2.23 to 2.46 and 2 at 2.78 to 2.90 Å) [1 more O at 3.38 Å]", "Y3": "8 O at 2.25 to 2.62 Å [2 more O at 3.39 to 3.45 Å]", "Y4": "8 O at 2.28 to 2.90 Å", "Zr1, Zr2 and Zr3": "6 O at 1.97 to 2.28 Å [ZrO₆ octahedron, uneven bonds, angles 76 to 107°]", "Zr4": "6 O (5 at 1.98 to 2.15 and 1 at 2.43 Å) [ZrO₆ octahedron, uneven bonds, angles 76 to 112°]", "O1, O4 and O14": "2 Zr at 1.98 to 2.20 Å and 2 Y (1 at 2.27 to 2.42 and 1 at 2.62 to 2.90 Å)", "O2": "2 Zr at 2.14 and 2.28 Å and 3 Y (1 at 2.34, 1 at 2.46 and 1 at 2.90 Å)", "O3, O5 and O12": "1 Zr at 2.01 to 2.05 Å and 3 Y at 2.28 to 2.66 Å", "O6 and O7": "2 Zr at 2.04 to 2.05 Å (137 to 142° apart) and 1 Y at 2.25 to 2.30 Å", "O8, O9 and O11": "2 Zr at 2.04 to 2.23 Å and 2 Y at 2.23 to 2.49 Å", "O10": "1 Zr at 1.97 Å and 2 Y at 2.21 and 2.35 Å", "O13": "2 Zr at 2.14 and 2.43 Å and 3 Y (1 at 2.32, 1 at 2.41 and 1 at 2.78 Å)"}, "shortest_distances_of_other_pairs_Å": {"Y–Zr": 3.24, "Y–Y": 3.71, "Zr–Zr": 3.8}, "lowest_mixture_of_other_formulas": [{"formula": "Y4Zr3O12", "space_group": "P-1", "share_of_atoms": 0.691, "formation_energy_eV_per_atom": -3.844, "structure_is_from": "the Materials Project"}, {"formula": "Y2Zr4O11", "space_group": "Cm", "share_of_atoms": 0.309, "formation_energy_eV_per_atom": -3.811, "structure_is_from": "our own calculations"}], "energy_above_that_mixture_meV_per_atom": 71}, "measured": ["Measured on Y2Zr2O7 (Fm-3m): formation enthalpy -985.18 kcal/mol (298 K)."], "structure": {"cell": {"a": 7.796, "b": 5.495, "c": 13.676, "beta": 98.46}, "sites": [["Y", "2a", 0.1366, 0, 0.0598], ["Y", "2a", 0.2391, 0.4514, 0.4284], ["Y", "2a", 0.2865, 0.9176, 0.6333], ["Y", "2a", 0.3617, 0.4366, 0.8971], ["Zr", "2a", 0.0262, 0.4363, 0.619], ["Zr", "2a", 0.0742, 0.9402, 0.8196], ["Zr", "2a", 0.4105, 0.4514, 0.1727], ["Zr", "2a", 0.4674, 0.9383, 0.3727], ["O", "2a", 0.0061, 0.5957, 0.3252], ["O", "2a", 0.0728, 0.7252, 0.5219], ["O", "2a", 0.0778, 0.225, 0.9168], ["O", "2a", 0.1369, 0.641, 0.7295], ["O", "2a", 0.154, 0.7196, 0.9342], ["O", "2a", 0.1698, 0.3092, 0.1741], ["O", "2a", 0.223, 0.0561, 0.3845], ["O", "2a", 0.2718, 0.3111, 0.586], ["O", "2a", 0.323, 0.0773, 0.7978], ["O", "2a", 0.3649, 0.7858, 0.1245], ["O", "2a", 0.416, 0.5885, 0.3269], ["O", "2a", 0.424, 0.2525, 0.0475], ["O", "2a", 0.4423, 0.7196, 0.5245], ["O", "2a", 0.474, 0.6479, 0.735]], "relaxed_in": "r²SCAN", "before_relaxation": {"source": "a calculated one from the Materials Project", "space_group": "P2_1", "cell": {"a": 7.893, "b": 5.546, "c": 13.861, "beta": 98.44}, "sites": [["Y", "2a", 0.1375, 0, 0.0592], ["Y", "2a", 0.2373, 0.4523, 0.4277], ["Y", "2a", 0.2867, 0.9165, 0.634], ["Y", "2a", 0.3618, 0.4323, 0.8987], ["Zr", "2a", 0.0268, 0.4363, 0.6186], ["Zr", "2a", 0.0742, 0.938, 0.8197], ["Zr", "2a", 0.4107, 0.4497, 0.1731], ["Zr", "2a", 0.4677, 0.9381, 0.3749], ["O", "2a", 0.004, 0.5936, 0.3255], ["O", "2a", 0.0745, 0.7238, 0.5216], ["O", "2a", 0.0775, 0.2243, 0.9169], ["O", "2a", 0.1383, 0.6397, 0.7295], ["O", "2a", 0.154, 0.7168, 0.9343], ["O", "2a", 0.1697, 0.3074, 0.1741], ["O", "2a", 0.222, 0.0582, 0.3833], ["O", "2a", 0.2715, 0.3086, 0.5847], ["O", "2a", 0.3235, 0.0755, 0.7985], ["O", "2a", 0.3657, 0.7839, 0.1225], ["O", "2a", 0.4153, 0.5885, 0.3268], ["O", "2a", 0.4222, 0.2493, 0.0475], ["O", "2a", 0.4396, 0.7196, 0.5232], ["O", "2a", 0.4745, 0.6477, 0.7335]]}}, "notes_on_the_results": {"notes": ["Through its 7 to 8 O, each Y shares faces with 0 to 2 Zr, edges with 3 to 5 Y and 3 to 4 Zr, and corners with 1 to 5 Y and 2 to 3 Zr. Through their 6 O, Zr1 and Zr4 each share a face with 1 Y, edges with 4 Y, and corners with 2 Y and 6 Zr (Zr–O–Zr 126 to 149°). Through its 6 O, Zr2 shares a face with 1 Y, edges with 4 Y, and corners with 2 Y and 4 Zr (Zr–O–Zr 132 to 140°). Through its 6 O, Zr3 shares a face with 1 Y, edges with 3 Y, and corners with 3 Y and 4 Zr (Zr–O–Zr 126 to 138°).", "Another structure of this formula, one from the Materials Project in space group Fd-3m, lies 16 meV per atom below the crystal. That structure has a formation energy of −3.779 eV per atom and 13.1 Å³ per atom, and is listed with 22 atoms in its primitive cell. On its own mesh of k-points, that structure's gap is 3.4 eV in r²SCAN.", "No moments survive from a start with parallel spins.", "The band gap is indirect, from a point near k = (0.2, 0.02, −0.08) to a point near k = (0, 0.39, 0). The least direct gap lies at a point near k = (0, 0.39, 0.11). Here k is in the reciprocal axes of the conventional cell."]}, "run_times": {"relaxation_and_ground_state": ["The learned potential PET-MAD, first guess at the structure, which DFT may not use (44 atoms): 16 s on 4 vCPUs (AMD EPYC).", "r²SCAN single point, 2 runs (44 atoms): 21 s (18 k-points, spin-polarised) and 34 s (80 k-points) on 16 vCPUs (AMD EPYC).", "r²SCAN relaxation (44 atoms, 18 k-points, 5 steps): 17 s on 16 vCPUs (AMD EPYC).", "r²SCAN single point with band energies, 3 runs (44 atoms, 18 k-points): from 27 s (bands at 34 k-points) to 43 s (bands at 73 k-points) on 16 vCPUs (AMD EPYC), summing to 99 s.", "Together these used 47 vCPU-minutes."]}}